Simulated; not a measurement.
{"formula": "C14H10CdO6", "space_group": "P2/c", "property": "one free layer's structure and bands, and the energy to peel it off the crystal", "method": {"name": "r²SCAN+rVV10, with HSE06 for the gap that is marked so", "program": "dft", "known_error": "In our tests its exfoliation energies lay within the wide scatter of measurements for three crystals and 35% under the one measurement for a fourth, the gaps of 11 monolayers were on average a fifth narrower than tunnelling spectra give on a substrate (which itself narrows them), and the ionisation energies of three dichalcogenides were within 0.15 eV of the usual values on a substrate, so that with the narrow gaps their affinities came out 0.4 to 0.6 eV too large, while wide-gap BN's ionisation energy was 1.5 eV too small. Those tests were all without HSE06."}, "notes": ["The layers touch through hydrogen atoms and may be held by hydrogen bonds, which hold none of the crystals in our tests.", "Here k is in the reciprocal vectors of the layer's cell.", "The layer's values leave out spin–orbit coupling.", "The shortest contact between the crystal's layers is H–O.", "The layer was relaxed with about 14 Å of vacuum between its images, keeping its symmetry, and wasn't tested for distortions or unstable vibrations. Its cell is converged to about 0.3% by its stress, with any steps made between relaxations in fixed cells.", "The space group and the ground state are the bulk crystal's, as are the sizes of the errors in the later notes, though their warnings about the method hold for the layer too.", "The remaining notes are on the crystal's structure and ground state.", "The gap in r²SCAN+rVV10 is typically 20 to 30% too narrow, by our tests."], "caution": "Some of these results are doubtful; see the notes after them.", "values": {"exfoliation_energy_meV_per_Å2": 27.8, "exfoliation_energy_meV_per_atom": 43, "exfoliation_energy_without_relaxing_the_layer_meV_per_Å2": 34.2, "layer_band_gap_eV": 3.6, "layer_gap_is_direct": null, "layer_least_direct_gap_eV": 3.65, "layer_least_direct_gap_at": "a point near k = (0.11, −0.3)", "layer_band_gap_hse06_eV": 4.43, "layer_ionisation_energy_eV": 5.34, "layer_electron_affinity_eV": 1.74, "layer_magnetic_order": "none", "layer_thickness_between_outermost_nuclei_Å": 8.13, "layer_strain_when_freed_percent": {"least": -0.5, "greatest": 0.0}, "layer_spacing_in_the_crystal_Å": 6.39, "shortest_contact_between_layers_Å": 1.71}, "structure": {"free_layer": {"layer_group_in_its_standard_setting": "p112/a", "cell": {"a": 6.909, "b": 14.134, "gamma": 100.92}, "columns": ["element", "x", "y", "height_Å"], "atoms": [["Cd", 0.75, 0.0, -0.723], ["Cd", 0.25, 0.0, 0.723], ["H", 0.6705, 0.6627, -4.063], ["H", 0.8295, 0.3373, -4.063], ["H", 0.6454, 0.0142, -3.641], ["H", 0.8546, 0.9858, -3.641], ["H", 0.7018, 0.1796, -2.942], ["H", 0.7982, 0.8204, -2.942], ["H", 0.5249, 0.4798, -1.2], ["H", 0.9751, 0.5202, -1.2], ["H", 0.1015, 0.678, -0.084], ["H", 0.3985, 0.3221, -0.084], ["H", 0.6015, 0.678, 0.084], ["H", 0.8985, 0.3221, 0.084], ["H", 0.0249, 0.4798, 1.2], ["H", 0.4751, 0.5202, 1.2], ["H", 0.2018, 0.1796, 2.942], ["H", 0.2982, 0.8204, 2.942], ["H", 0.1454, 0.0142, 3.641], ["H", 0.3546, 0.9858, 3.641], ["H", 0.1705, 0.6627, 4.063], ["H", 0.3295, 0.3373, 4.063], ["C", 0.7337, 0.3324, -3.2], ["C", 0.7663, 0.6676, -3.2], ["C", 0.6844, 0.4162, -2.688], ["C", 0.8156, 0.5838, -2.688], ["C", 0.6608, 0.2452, -2.584], ["C", 0.8392, 0.7548, -2.584], ["C", 0.5636, 0.4138, -1.568], ["C", 0.9364, 0.5863, -1.568], ["C", 0.5404, 0.2411, -1.459], ["C", 0.9596, 0.7589, -1.459], ["C", 0.0071, 0.6739, -0.955], ["C", 0.4929, 0.3261, -0.955], ["C", 0.0345, 0.8521, -0.782], ["C", 0.4655, 0.1479, -0.782], ["C", 0.5345, 0.8521, 0.782], ["C", 0.9655, 0.1479, 0.782], ["C", 0.5071, 0.6739, 0.955], ["C", 0.9929, 0.3261, 0.955], ["C", 0.0404, 0.2411, 1.459], ["C", 0.4596, 0.7589, 1.459], ["C", 0.0636, 0.4138, 1.568], ["C", 0.4364, 0.5863, 1.568], ["C", 0.1608, 0.2452, 2.584], ["C", 0.3392, 0.7548, 2.584], ["C", 0.1844, 0.4162, 2.688], ["C", 0.3156, 0.5838, 2.688], ["C", 0.2337, 0.3324, 3.2], ["C", 0.2663, 0.6676, 3.2], ["O", 0.75, 0.5, -3.384], ["O", 0.75, 0.0, -3.09], ["O", 0.0191, 0.9311, -1.339], ["O", 0.4809, 0.0689, -1.339], ["O", 0.616, 0.8491, -0.347], ["O", 0.884, 0.1509, -0.347], ["O", 0.116, 0.8491, 0.347], ["O", 0.384, 0.1509, 0.347], ["O", 0.5191, 0.9311, 1.339], ["O", 0.9809, 0.0689, 1.339], ["O", 0.25, 0.0, 3.09], ["O", 0.25, 0.5, 3.384]], "relaxed_in": "r²SCAN+rVV10"}, "bulk_crystal": {"cell": {"a": 14.211, "b": 6.393, "c": 6.914, "beta": 101.05}, "sites": [["Cd", "2e", 0, 0.1537, 0.25], ["H", "4g", 0.0357, 0.4019, 0.849], ["H", "4g", 0.1782, 0.4655, 0.124], ["H", "4g", 0.3254, 0.0715, 0.4598], ["H", "4g", 0.334, 0.3607, 0.7476], ["H", "4g", 0.4815, 0.1055, 0.0814], ["C", "4g", 0.15, 0.0743, 0.9695], ["C", "4g", 0.242, 0.1837, 0.0377], ["C", "4g", 0.2446, 0.3858, 0.1152], ["C", "4g", 0.3279, 0.0834, 0.0246], ["C", "4g", 0.3313, 0.4835, 0.1855], ["C", "4g", 0.4148, 0.1811, 0.0925], ["C", "4g", 0.4164, 0.3787, 0.1783], ["O", "2e", 0, 0.5031, 0.25], ["O", "2f", 0.5, 0.4848, 0.25], ["O", "4g", 0.0707, 0.171, 0.966], ["O", "4g", 0.1511, 0.1127, 0.4121]], "relaxed_in": "r²SCAN+rVV10", "starting_structure": "a measured one from the Crystallography Open Database"}}, "ground_state": {"method": "r²SCAN+rVV10", "program": "dft", "energy_above_hull_meV_per_atom": 184, "magnetic_order": "none"}, "notes_on_the_results": {"notes": ["The layer changes its shape when it's freed, with atoms moving by up to 0.7 Å.", "The layer's gap comes out indirect, with its valence top at k = (0, 0.5) and its conduction bottom at Γ, but by under 0.1 eV, too little for the method to settle.", "In HSE06, by the DFT code, at the same positions and without spin–orbit coupling, the layer's gap is 4.43 eV, direct or nearly so. The crystal's gap in HSE06 is 3.94 eV."]}, "run_times": {"this_property": ["r²SCAN+rVV10 single point, 5 runs (62 atoms): from 12 s to 26 s (both of those: 40 k-points) on 16 vCPUs (AMD EPYC), summing to 87 s.", "r²SCAN+rVV10 relaxation in a fixed cell, 7 runs (62 atoms, 8 k-points, cell with vacuum): from 22 s (7 steps) to 48 s (10 steps) on 16 vCPUs (AMD EPYC), summing to 4.5 min.", "r²SCAN+rVV10 single point with band energies, 3 runs (62 atoms, 8 k-points, cell with vacuum): from 38 s (bands at 15 k-points) to 60 s (bands at 46 k-points) on 16 vCPUs (AMD EPYC), summing to 2.5 min.", "HSE06 single point with band energies (62 atoms, 3 k-points, bands at 2 k-points, cell with vacuum): 35 s on 32 vCPUs (AMD EPYC).", "HSE06 single point with band energies (62 atoms, 12 k-points, bands at 1 k-point): 23 s on 16 vCPUs (AMD EPYC).", "Together these used 2.7 vCPU-hours."]}}